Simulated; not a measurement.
{"reaction": "AlHBr2 → AlHBr + Br", "what": "Loss of Br from dibromohydridoaluminium as a radical, in the gas", "about": "Each species is calculated as one uncharged molecule in vacuum, in its lowest form found, whatever its form in a real solid, liquid or vapour. Molecules are chosen to fill series, and some have never been made.", "series": ["Loss of Br from MHBr2 as a radical, in the gas", "Loss of X from AlHX2 as a radical, in the gas", "Loss of Br from AlBrₙH₃₋ₙ as a radical, in the gas"], "method": {"program": "The DFT code, in Gaussian basis sets, with all electrons and scalar relativity (X2C).", "structures": "Shapes, conformers and spins were searched with the learned potential OrbMol-v2. The lowest few of each spin were then relaxed in PBE0-D3(BJ), which also gave the harmonic vibrations. That used x2c-TZVPPall on C and H, and the energies' basis on other atoms.", "energies": "Single points on those structures, each with a search for lower electronic states, in x2c-TZVPPall (quadruple zeta from K on) with added diffuse functions, and with no counterpoise correction. Open shells are unrestricted, and so is a singlet where that lowers it. Each species has the spin that is lowest in ωB97M-V, which is the main method. ωB97M(2) is a double hybrid.", "CCSD(T)": "On restricted Hartree–Fock orbitals, in x2c-TZVPPall, plus MP2's change on going to x2c-QZVPPall with added diffuse functions. Hf to Hg instead have cc-pwCVTZ-PP and cc-pwCVQZ-PP, with core potentials. The valence is correlated, with any shells just under it, and the rest is frozen. It isn't extrapolated to a complete basis.", "thermal_terms": "An ideal gas at 1 bar, of rigid rotors with PBE0-D3(BJ)'s unscaled harmonic vibrations. The entropy of modes under about 100 cm⁻¹ is damped by Grimme's formula. Only one conformer counts, so entropies and free energies of floppy molecules are rough. All the methods share these terms, and the spin–orbit shift.", "charges_and_bond_orders": "Intrinsic charges and spin populations come from the DFT code's own form of intrinsic atomic orbitals, and bond orders are Wiberg–Mayer indices in similar orbitals.", "spin_orbit_coupling": "Only degenerate radicals' first-order lowering is counted, from their PBE0 orbitals, or for a free atom from the DFT code's built-in PBE atom."}, "check_against_measurements": "This reaction counts as unchecked, as the check had too few cases like it. On 36 measured main-group bond enthalpies (nearly all to H, halogens or alkyls, and none of them to Ga or In), ωB97M-V is off by a mean of 10 kJ/mol (3.1%), and passes the marks that were set beforehand.", "check_of_the_search": "Of 139 random reactions that were searched again, with 2.5 times the effort and other random starts, 0 of 263 species and 2 of 32 saddles came out over 4 kJ/mol lower. The largest fall in a barrier was 41 kJ/mol (13%). The reaction enthalpies moved by a mean of 0.1 kJ/mol (0.04%). That leaves out 1 whose repeat hadn't ended.", "products_less_reactants": {"enthalpy_at_298_K_kJ_per_mol": {"ωB97M-V": 418.4, "PBE0-D3(BJ)": 409.7, "r²SCAN-D4": 413.8, "ωB97M(2)": 422.6, "CCSD(T)": 421.6}, "agreement": "The 5 values agree on its sign. They span 13 kJ/mol, or 3% of ωB97M-V's.", "its_parts_kJ_per_mol": {"ωB97M-V electronic energy": 438.3, "spin–orbit shift": -15.4, "PBE0-D3(BJ) zero-point energy": -7.5, "heating to 298 K": 3.0}, "PBE0-D3(BJ)_entropy_at_298_K_J_per_mol_K": 134, "ωB97M-V_Gibbs_energy_at_1_bar_kJ_per_mol": {"298 K": 378, "500 K": 351, "700 K": 324}, "D3(BJ)_dispersion's_part_of_PBE0's_value_kJ_per_mol": 4.5}, "the_broken_bond_in_PBE0-D3(BJ)": {"ligand": "Br", "distances_Å": {"Al–Br": 2.237}, "bond_order": 1.04, "relaxed_force_constant_N_per_m": 220, "ligand's_intrinsic_charge_e": -0.29, "ligand's_Bader_charge_e": -0.79, "electronic_energy_to_part_the_unrelaxed_fragments_kJ_per_mol": 431, "their_relaxation_afterwards_kJ_per_mol": {"the rest": -2, "the ligand": 0}}, "ceilings_on_the_rate": {"method": "A rough ceiling, as no path was searched: the equilibrium constant, times the rate at which the two products would rejoin if every collision of hard spheres 5 Å across did so, and at most kT/h. A barrier to rejoining, a change of spin or the need to line up makes the real rate lower, perhaps by powers of ten. It's the forward rate alone, in the high-pressure limit, so a small molecule at a reactor's pressure can be far slower, and a surface far faster. The rates aren't checked against measurements, and an error of 10 kJ/mol changes one 8-fold at 300 °C. The methods share their entropies, whose error can be tenfold too, and isn't in the spread.", "200 °C": {"log10_of_the_rate_per_s": {"ωB97M-V": -29.4, "PBE0-D3(BJ)": -28.4, "r²SCAN-D4": -28.9, "ωB97M(2)": -29.9, "CCSD(T)": -29.8}, "spread_across_methods_in_powers_of_ten": 1.4, "in_ωB97M-V": {"set_by": "the products' parting", "ΔH_kJ_per_mol": 418, "log10_of_the_prefactor_of_exp(−ΔH/RT)_per_s": 16.8}}, "300 °C": {"log10_of_the_rate_per_s": {"ωB97M-V": -21.4, "PBE0-D3(BJ)": -20.6, "r²SCAN-D4": -20.9, "ωB97M(2)": -21.7, "CCSD(T)": -21.7}, "spread_across_methods_in_powers_of_ten": 1.2, "in_ωB97M-V": {"set_by": "the products' parting", "ΔH_kJ_per_mol": 418, "log10_of_the_prefactor_of_exp(−ΔH/RT)_per_s": 16.8}}, "400 °C": {"log10_of_the_rate_per_s": {"ωB97M-V": -15.7, "PBE0-D3(BJ)": -15.0, "r²SCAN-D4": -15.4, "ωB97M(2)": -16.0, "CCSD(T)": -16.0}, "spread_across_methods_in_powers_of_ten": 1.0, "in_ωB97M-V": {"set_by": "the products' parting", "ΔH_kJ_per_mol": 418, "log10_of_the_prefactor_of_exp(−ΔH/RT)_per_s": 16.7}}}, "species": [{"species": "AlHBr2", "name": "dibromohydridoaluminium", "formula": "HAlBr2", "spin": "singlet", "starts_relaxed": {"by the learned potential": 16, "by DFT, until clearly higher": 3}, "in_PBE0-D3(BJ)": {"bonds_to_the_centre": [{"ligand": "H", "count": 1, "distances_Å": {"Al–H": 1.564}, "bond_order": 0.88, "relaxed_force_constant_N_per_m": 228, "ligand's_intrinsic_charge_e": -0.22}, {"ligand": "Br", "count": 2, "distances_Å": {"Al–Br": 2.237}, "bond_order": 1.04, "relaxed_force_constant_N_per_m": 220, "ligand's_intrinsic_charge_e": -0.29}], "angles_degrees": {"Br–Al–Br": [118], "Br–Al–H": [121]}, "centre's_charge_e": {"intrinsic": 0.81, "Bader": 2.27}, "dipole_moment_D": 0.86, "highest_filled_level_eV": -8.63, "orbital_gap_eV": 6.99, "zero_point_energy_kJ_per_mol": 23.9, "entropy_at_298_K_J_per_mol_K": 311, "strongest_harmonic_infrared_bands_[cm⁻¹,km/mol]": [[361, 27], [430, 75], [478, 76], [631, 244], [1995, 108]], "atoms_Å": "Al 0.000 0.000 0.000; H -0.882 -0.875 -0.950; Br -0.452 0.125 2.187; Br 1.742 1.155 -0.797"}}, {"species": "AlHBr", "name": "bromohydridoaluminium", "formula": "HAlBr", "spin": "doublet", "⟨S²⟩_in_ωB97M-V": 0.752, "starts_relaxed": {"by the learned potential": 8, "by DFT, until clearly higher": 3}, "in_PBE0-D3(BJ)": {"bonds_to_the_centre": [{"ligand": "H", "count": 1, "distances_Å": {"Al–H": 1.602}, "bond_order": 0.91, "relaxed_force_constant_N_per_m": 187, "ligand's_intrinsic_charge_e": -0.21}, {"ligand": "Br", "count": 1, "distances_Å": {"Al–Br": 2.27}, "bond_order": 1.1, "relaxed_force_constant_N_per_m": 193, "ligand's_intrinsic_charge_e": -0.31}], "angles_degrees": {"Br–Al–H": [116]}, "centre's_charge_e": {"intrinsic": 0.51, "Bader": 1.48}, "centre's_intrinsic_spin_population": 0.8, "dipole_moment_D": 1.48, "highest_filled_level_eV": -6.08, "orbital_gap_eV": 3.31, "zero_point_energy_kJ_per_mol": 16.4, "entropy_at_298_K_J_per_mol_K": 270, "strongest_harmonic_infrared_bands_[cm⁻¹,km/mol]": [[396, 47], [536, 97], [1809, 160]], "atoms_Å": "Al 0.000 0.000 0.000; H 1.205 -1.053 -0.066; Br -0.413 0.903 2.041"}}, {"species": "Br", "name": "bromine atom", "formula": "Br", "smiles": "[Br]", "spin": "doublet", "⟨S²⟩_in_ωB97M-V": 0.752}], "run_times": ["search over shapes, conformers and spins, with the learned potential OrbMol-v2, 2 runs (3 to 4 atoms): 11 to 15 s each on 4 vCPUs (Intel Xeon).", "PBE0-D3(BJ) relaxations and vibrations, in the DFT code, 3 runs (1 to 4 atoms): 7 to 128 s each on 4 vCPUs (AMD EPYC, Intel Xeon).", "single points in four functionals, with PBE0's charges and bond orders, in the DFT code, 3 runs (1 to 4 atoms): 12 to 42 s each on 4 vCPUs (AMD EPYC, Intel Xeon).", "CCSD(T) in a triple-zeta basis, and MP2 in a quadruple-zeta one, in the DFT code (4 atoms): 23 s on 8 vCPUs (AMD EPYC).", "CCSD(T) in a triple-zeta basis, and MP2 in a quadruple-zeta one, in the DFT code, 2 runs (1 to 3 atoms): 4 to 13 s each on 4 vCPUs (AMD EPYC).", "PBE0-D3(BJ) single points of the two unrelaxed fragments, in the DFT code (3 atoms): 9 s on 4 vCPUs (AMD EPYC)."]}